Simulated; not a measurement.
{"formula": "YCoIn4Ga", "space_group": "P4/mmm", "property": "plasma frequency and Fermi velocity", "method": {"name": "r²SCAN", "program": "The DFT code and BoltzTraP2 26.3.1", "known_error": "In our tests on 28 metals, its plasma frequencies missed the measured ones by 13% in the median and were mostly too high, most of all in the magnets Fe and FeSn, at 1.7 and 2.6 times the measured."}, "notes": ["BoltzTraP2 interpolated the bands from 858 irreducible k-points. The sums over the Fermi surface are at 300 K, without spin–orbit coupling. The plasma frequency is Drude's, unscreened. All electrons are taken to have one mean free path λ, which isn't calculated. Correlations that make electrons heavier are left out.", "The remaining notes are on the crystal's structure and ground state.", "r²SCAN puts the magnetic metals Cr, Fe and Co too low in energy beside many of their compounds, so one that has been made can seem unstable, most of all where that element is among its competing phases."], "structure": {"cell": {"a": 4.463, "c": 7.398}, "sites": [["Y", "1a", 0, 0, 0], ["Co", "1b", 0, 0, 0.5], ["In", "4i", 0, 0.5, 0.3046], ["Ga", "1c", 0.5, 0.5, 0]], "relaxed_in": "r²SCAN", "starting_structure": "a calculated one from the Open Quantum Materials Database"}, "values": {"plasma_frequency_eV": 4.52, "rms_fermi_velocity_1e5_m_per_s": 7.24, "resistivity_times_mean_free_path_1e-16_ohm_m2": 18.3, "lowest_plasma_frequency_eV": 3.58, "highest_plasma_frequency_eV": 4.93, "resistivity_times_mean_free_path_along_best_axis_1e-16_ohm_m2": 15.7, "resistivity_times_mean_free_path_along_worst_axis_1e-16_ohm_m2": 27.3}, "ground_state": {"method": "r²SCAN", "program": "dft", "energy_above_hull_meV_per_atom": 55, "magnetic_order": "none"}, "notes_on_the_results": {"notes": ["The plasma frequency is 4.93 eV in the ab plane and 3.58 along c, with a root mean square of 4.52. On their own k-mesh, these sums have 0.31 states per eV and atom at the Fermi level.", "The resistivity times λ is 15.7 × 10⁻¹⁶ Ω m² in the ab plane and 27.3 along c, with a harmonic mean of 18.3."]}, "run_times": {"this_property": ["r²SCAN single point with band energies, 2 runs (7 atoms, 294 k-points): 11 s (bands at 65 k-points) and 14 s (bands at 147 k-points) on 4 vCPUs (AMD EPYC).", "r²SCAN single point with band energies, 5 runs (7 atoms, 294 k-points): from 7 s (bands at 354 k-points) to 22 s (bands at 320 k-points) on 16 vCPUs (AMD EPYC), summing to 63 s.", "BoltzTraP2, band interpolation and Boltzmann transport, 4 runs (7 atoms, 5 bands): from 5 s (65 irreducible k-points) to 13 s (858 irreducible k-points) on 4 vCPUs (AMD EPYC), summing to 31 s.", "Together these used 21 vCPU-minutes."]}}